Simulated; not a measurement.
{"formula": "BaCaFeN2", "space_group": "C2/m", "property": "phonon spectrum", "method": {"name": "harmonic phonons by finite displacements in r²SCAN", "program": "The DFT code for the forces and phonopy 4.13 for the interpolation, with our own scripts for the force constants and sums", "known_error": "In our tests of r²SCAN on magnetic insulators, mostly with a U, the highest optical frequency at Γ, without any longitudinal shift, was typically 1% from the measured one and at worst 35% (17 crystals), and the entropy, which lacks the spins' part, up to 22% too low (4)."}, "notes": ["The force constants are from frozen waves at 6 distinct wavevectors, on a superlattice that is at least 9 Å across.", "The LO–TO splitting is from Born charges and ε∞ found by perturbation theory with PBEsol+U, on the crystal as relaxed in PBEsol+U, with a U of 3.5 eV on Fe, so the longitudinal modes and the highest frequency are less sure than the rest.", "The optical frequencies at Γ are without the shift of the longitudinal modes.", "On a superlattice under 10 Å across the displacements may be off by 5% or more, since it has few of the long waves on which they rest.", "The sums over the modes are given whether or not the crystal survives to each temperature, and leave out anharmonicity, thermal expansion and the spins' part.", "An instability between the calculated wavevectors could be missed, as could a weak one to a uniform strain.", "The Debye temperature is that of a Debye spectrum with the same mean frequency, and can lie far from the usual one, which rests on the sound waves.", "The dispersion's lines are in the reciprocal axes of the conventional cell, and run from Γ up to the wave that doubles the primitive cell. A point with * is interpolated, which is least sure for the lowest branches, and can make a real mode imaginary. At ζ = 0 the longitudinal modes have their shift for that direction. On a superlattice under 10 Å across, a low mode with * can be off by half or more, as one was in our test of HfVGe.", "Wavevectors q are in the reciprocal axes of the conventional cell.", "The remaining notes are on the crystal's structure and ground state.", "r²SCAN can choose the wrong magnetic order, or give one to a crystal that really has none.", "r²SCAN puts the magnetic metals Cr, Fe and Co too low in energy beside many of their compounds, so this crystal's energy above the hull may be too high."], "caution": "The crystal's structure or ground state is in some doubt; see the notes after the results.", "structure": {"cell": {"a": 12.514, "b": 4.984, "c": 8.276, "beta": 130.36}, "sites": [["Ba", "4i", 0.0765, 0, 0.3562], ["Ca", "4i", 0.3089, 0, 0.1631], ["Fe", "4i", 0.3745, 0, 0.8845], ["N", "4i", 0.1919, 0, 0.784], ["N", "4i", 0.4917, 0, 0.8177]], "relaxed_in": "r²SCAN", "starting_structure": "a calculated one, made by putting other elements into a structure from the Materials Project or the Crystallography Open Database and relaxing it with the learned potential PET-OMat"}, "values": {"has_imaginary_modes": false, "highest_frequency_cm-1": 663, "optical_frequencies_at_gamma_cm-1": [76, 98, 106, 113, 143, 144, 149, 166, 169, 169, 200, 230, 247, 259, 266, 270, 282, 308, 331, 345, 352, 467, 487, 584, 597, 611, 612], "highest_longitudinal_frequency_at_gamma_cm-1": 663, "frequencies_at_zone_boundary_cm-1": {"q = (0, 0, 1/2)": [46, 51, 60, 74, 93, 103, 104, 128, 135, 148, 169, 173, 190, 206, 236, 244, 263, 268, 270, 278, 310, 325, 352, 356, 466, 487, 591, 596, 619, 622], "q = (1/2, 1/2, 1/2)": [52, 74, 86, 95, 100, 106, 113, 132, 141, 163, 169, 171, 195, 210, 227, 249, 267, 286, 298, 310, 330, 338, 353, 388, 460, 478, 583, 607, 607, 618], "q = (1, 0, 1/2)": [57, 65, 65, 74, 85, 99, 116, 133, 147, 153, 153, 180, 194, 195, 229, 238, 260, 261, 267, 278, 320, 335, 339, 356, 473, 486, 580, 618, 636, 645], "q = (1/2, 1/2, 0)": [67, 78, 83, 87, 103, 110, 112, 132, 153, 159, 164, 174, 198, 212, 224, 250, 264, 289, 294, 298, 327, 341, 357, 386, 462, 477, 591, 607, 608, 613], "q = (1, 0, 0)": [70, 71, 77, 77, 101, 103, 106, 122, 143, 147, 148, 173, 190, 206, 238, 238, 256, 265, 269, 272, 315, 333, 337, 356, 476, 481, 574, 611, 626, 654]}, "dispersion_cm-1": {"(ζ, 0, 0)": {"ζ = 0": [0, 0, 0, 76, 98, 106, 120, 143, 149, 158, 166, 169, 178, 200, 230, 247, 259, 270, 277, 282, 308, 333, 345, 352, 472, 487, 597, 611, 612, 647], "ζ = 1/2*": [41, 50, 74, 75, 92, 103, 122, 127, 145, 149, 164, 170, 181, 205, 232, 245, 260, 262, 273, 276, 320, 329, 341, 353, 474, 484, 582, 611, 623, 649], "ζ = 1": [70, 71, 77, 77, 101, 103, 106, 122, 143, 147, 148, 173, 190, 206, 238, 238, 256, 265, 269, 272, 315, 333, 337, 356, 476, 481, 574, 611, 626, 654]}, "(0, ζ, 0)": {"ζ = 0": [0, 0, 0, 76, 98, 106, 113, 143, 144, 149, 169, 169, 187, 200, 230, 247, 259, 265, 282, 297, 308, 331, 345, 397, 467, 487, 584, 597, 611, 612], "ζ = 1/2*": [65, 69, 87, 96, 99, 108, 116, 133, 150, 157, 168, 170, 199, 211, 221, 255, 261, 292, 298, 303, 309, 351, 357, 392, 462, 477, 586, 603, 607, 618], "ζ = 1": [70, 71, 77, 77, 101, 103, 106, 122, 143, 147, 148, 173, 190, 206, 238, 238, 256, 265, 269, 272, 315, 333, 337, 356, 476, 481, 574, 611, 626, 654]}, "(0, 0, ζ)": {"ζ = 0": [0, 0, 0, 76, 98, 106, 113, 143, 149, 157, 166, 169, 182, 200, 230, 247, 259, 266, 270, 282, 308, 345, 352, 363, 469, 487, 589, 597, 612, 628], "ζ = 1/4*": [28, 29, 52, 71, 89, 104, 115, 136, 146, 149, 167, 171, 188, 202, 233, 246, 261, 267, 269, 282, 309, 336, 352, 360, 467, 487, 590, 597, 614, 626], "ζ = 1/2": [46, 51, 60, 74, 93, 103, 104, 128, 135, 148, 169, 173, 190, 206, 236, 244, 263, 268, 270, 278, 310, 325, 352, 356, 466, 487, 591, 596, 619, 622]}}, "density_of_states": {"bin_width_cm-1": 40, "percent_of_modes": [1, 8, 14, 10, 10, 7, 10, 9, 8, 3, 0, 5, 2, 0, 4, 9, 1]}, "mean_frequency_cm-1": 270, "mean_frequency_by_element_cm-1": {"Ba": 99, "Ca": 202, "Fe": 240, "N": 405}, "debye_temperature_of_the_mean_frequency_K": 519, "widest_gap_cm-1": 87, "branch_groups": [{"branches": 24, "range_cm-1": [0, 397], "kinetic_energy_percent": {"N": 29, "Ba": 25, "Ca": 25, "Fe": 21}}, {"branches": 2, "range_cm-1": [460, 487], "kinetic_energy_percent": {"N": 84, "Fe": 15}}, {"branches": 4, "range_cm-1": [574, 663], "kinetic_energy_percent": {"N": 86, "Fe": 14}}], "zero_point_energy_meV_per_atom": 50.3, "vibrational_free_energy_meV_per_atom": {"50 K": 50, "100 K": 47, "200 K": 33, "298 K": 11, "600 K": -98, "1000 K": -300}, "vibrational_entropy_J_per_K_mol_atoms": {"50 K": 2.5, "100 K": 8.0, "200 K": 18.2, "298 K": 26.1, "600 K": 41.9, "1000 K": 54.3}, "isochoric_heat_capacity_J_per_K_mol_atoms": {"50 K": 5.0, "100 K": 11.2, "200 K": 18.1, "298 K": 21.0, "600 K": 23.8, "1000 K": 24.5}, "isochoric_specific_heat_at_298_K_J_per_g_K": 0.403, "mean_on_site_force_constant_N_per_m": {"Ba": 94, "Ca": 108, "Fe": 266, "N": 155}, "rms_displacement_along_one_axis_at_298_K_Å": {"Ba": 0.095, "Ca": 0.097, "Fe": 0.09, "N": 0.102}, "rms_displacement_along_one_axis_at_0_K_Å": {"Ba": 0.038, "Ca": 0.05, "Fe": 0.043, "N": 0.062}, "rms_displacement_by_axis_at_298_K_Å": {"Ba": {"a": 0.094, "b": 0.091, "c": 0.1}, "Ca": {"a": 0.092, "b": 0.091, "c": 0.098}, "Fe": {"a": 0.078, "b": 0.094, "c": 0.093}, "N": {"a": 0.09, "b": 0.109, "c": 0.102}}}, "ground_state": {"method": "r²SCAN", "program": "dft", "energy_above_hull_meV_per_atom": 35, "magnetic_order": "antiferromagnetic"}, "notes_on_the_results": {"notes": ["The zone's boundary is listed only where a wave doubles the cell. The softest mode there has 34% of its kinetic energy on Ba, 30% on Fe, 22% on Ca and 15% on N, and moves the atoms mostly along a.", "The forces are those of its calculated antiferromagnetic order at 0 K.", "The remaining notes are on the crystal's structure and ground state.", "Without a U, the gap in r²SCAN of a compound with moments on an open d shell can be several times too narrow."]}, "run_times": {"this_property": ["r²SCAN single point, 83 runs (spin-polarised): from 27 s (20 atoms, 180 k-points) to 2.1 min (40 atoms, 90 k-points) on 16 vCPUs, summing to 98 min.", "PBEsol+U single point, 4 runs (20 atoms, spin-polarised): from 9 s (16 k-points, light settings) to 16 s (24 k-points) on 4 vCPUs (AMD EPYC), summing to 52 s.", "PBEsol+U single point (20 atoms, 96 k-points, spin-polarised): 14 s on 16 vCPUs (AMD EPYC).", "PBEsol+U search for the lowest filling of the orbitals, 2 runs (20 atoms, 12 k-points, spin-polarised, light settings): 9 to 16 s each on 4 vCPUs (AMD EPYC).", "PBEsol+U relaxation (20 atoms, 54 k-points, spin-polarised, 6 steps): 22 s on 16 vCPUs (AMD EPYC).", "PBEsol+U single point with band energies, 3 runs (20 atoms, 96 k-points, spin-polarised): from 19 s (bands at 15 k-points) to 26 s (bands at 69 k-points) on 16 vCPUs (AMD EPYC), summing to 69 s.", "PBEsol+U DFPT permittivity and Born charges with their ground state (20 atoms, 60 k-points, further k-points of its own for the field's response, spin-polarised): 2.0 min on 16 vCPUs (AMD EPYC).", "phonopy, phonon spectrum and thermal properties from given force constants (10 atoms): 4 s on 4 vCPUs (AMD EPYC).", "phonopy, phonon density of states from given force constants (10 atoms): 3 s on 4 vCPUs (AMD EPYC).", "phonopy, phonon dispersion from given force constants (10 atoms): 2 s on 4 vCPUs (AMD EPYC).", "Together these used 27 vCPU-hours."]}}